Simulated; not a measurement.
{"property": "XPS core-level shifts at a defect", "host": "wurtzite AlN", "formula": "AlN", "space_group": "P6_3mc", "defect": "B on a site of Al next to Zr on a site of Al", "symbol": "B_Al–Zr_Al(+1)", "charge": 1, "series": ["Core-level shifts of B in wurtzite AlN", "Core-level shifts of Zr in wurtzite AlN", "Core-level shifts of the host's atoms around a guest on a site of Al next to Zr on a site of Al in wurtzite AlN"], "method": "Every value is calculated by DFT, and not measured, in the plane-wave PAW program VASP 6.6.1. The cell has 160 sites, on a lattice from r²SCAN in our DFT code, with one mean-value k-point, a cutoff of 410 eV and the PAW files Al_GW, B_GW, N and Zr_sv. The start is the lowest state of this charge in an earlier search of many sites, shapes and spins, in r²SCAN and HSE06. Its relaxation is in the meta-GGA r²SCAN, as a closed shell. That state's bonds, charges and core levels are used to choose at most three atoms, within 5.5 Å of the defect. On that structure, r²SCAN, the screened hybrid HSE06 and the GGA PBEsol give each one's binding energy as the difference of two total energies (ΔSCF), without and with a whole core hole. Its electron leaves the cell, the valence electrons relax, and the atoms and the other core electrons are held. The hole has no spin, and there is no spin–orbit coupling. Such an energy holds a constant of the PAW file, so only its shift is given, from a reference in the same supercell. Our own code aligns each cell with the perfect one by its far atoms' core levels, and takes out the potential of a charged defect's images, as Kumagai and Oba's point charges (Phys. Rev. B 89, 195205) in the crystal's calculated static permittivity. Bader charges are from critic2, with the smooth valence density summed in the whole density's basins, so they can differ from all-electron ones. The warm-ups start from neutral atoms' density, which in a charged cell draws a harmless warning from VASP's mixer (BRMIX).", "definitions": "A positive shift is to a higher binding energy. It's that between two peaks of one sample, with one Fermi level, in the limit of few defects. A defect that moves the Fermi level also moves all the peaks together, which isn't counted. A charged defect's own potential is counted, with no screening by free carriers or by a nearby defect of the other sign. The initial-state part is from the Kohn–Sham core level in the ground state, and the screening part is the rest, which is negative where the electrons screen the hole better than at the reference. The final state is the one that an SCF with a closed shell reached, and there are no satellites, widths or intensities. Few atoms lie beside a dilute defect, so a shift doesn't show that its peak could be seen. A small v is a vacancy.", "lab_check": "This method missed its lab check, whose mark was a mean miss of 25%. On 36 shifts of a host's atom with one or two known bonds changed, r²SCAN's mean miss was 0.63 eV, or 56% of the measured shifts' mean size (59% in HSE06 and 52% in PBEsol). Of the 34 that were measured at 0.3 eV or more, it gave 33 the right sign and 1 almost no shift, but it gave the smaller shift of Si–H in silicon the wrong sign. All are lines of O, C, Si, Ge or As, so no metal's line was checked, and none was measured at a lone defect in a bulk crystal. They are of the same bond at a surface, at an interface or in a film, where its strain, screening and charge differ. Our shift was too large in 13 of the 14 where our defect was charged (mostly O–H), and too small in 15 of the 22 where it was neutral. On 6 shifts between two forms of a guest, mostly in heavily doped or implanted samples, r²SCAN's mean miss was 2.55 eV (89%), with every sign right. Most of that miss is from two shifts in SiO₂ between forms of opposite charge, which it made about 2.5 times too large.", "known_error": "In our tests in r²SCAN, a cell about twice as large moved 35 shifts at 16 charged defects by a mean 0.02 eV (1.5% of their mean size) and at most 0.08, and 12 shifts at 6 neutral ones by a mean 0.04 eV (6%) and at most 0.15, at a deep defect in silicon. A cutoff of 600 eV with harder PAW files for the light elements moved 20 shifts by a mean 0.01 eV (0.7%). Like atoms' core levels in the perfect cells differ by up to 0.04 eV, and mostly by under 0.01, so a shift of under 0.1 eV means little. Searching 61 defects again, with three times the random moves, found a lower state at 7 of their 183 stable charges (4%).", "notes": ["In our test on one pair of gas molecules, the frozen core of this PAW file for B made the B 1s shift 7% larger than all-electron ΔSCF's in PySCF."], "lines": [{"line": "B 1s", "atom": "B1", "which": "the defect's own B", "neighbours_in_r²SCAN": "4 N at 1.63 to 1.70 Å", "Bader_charge_in_r²SCAN_e": 2.14, "against": "the line of B_Al(0) in the same crystal", "shift_eV": {"r²SCAN": 0.47, "HSE06": 0.48, "PBEsol": 0.46}, "agreement_between_methods": "The three methods agree on the sign. They span 0.02 eV, or 4% of their mean size.", "parts_in_r²SCAN_eV": {"initial_state": 0.48, "screening": -0.01}, "alignment_and_images_included_in_r²SCAN_eV": 0.49, "reference_sites_in_r²SCAN": [{"neighbours": "4 N at 1.66 to 1.68 Å", "Bader_charge_e": 2.13}]}, {"line": "Zr 3d", "atom": "Zr2", "which": "the defect's own Zr", "neighbours_in_r²SCAN": "5 N at 2.03 to 2.86 Å", "Bader_charge_in_r²SCAN_e": 2.26, "against": "the line of Zr_Al(+1) in the same crystal", "shift_eV": {"r²SCAN": -0.02, "HSE06": -0.02, "PBEsol": -0.02}, "agreement_between_methods": "The three methods agree that it's within 0.1 eV of zero. They span 0.00 eV.", "parts_in_r²SCAN_eV": {"initial_state": 0.02, "screening": -0.04}, "alignment_and_images_included_in_r²SCAN_eV": -0.07, "reference_sites_in_r²SCAN": [{"neighbours": "5 N at 2.04 to 2.91 Å", "Bader_charge_e": 2.26}]}, {"line": "N 1s", "atom": "N5", "which": "the N whose bonds the defect changes most, or one of several such, which is on or near a site of its own, 1.7 Å from the nearest part of the defect", "neighbours_in_r²SCAN": "1 B at 1.68 Å, 2 Al at 1.94 to 1.95 Å and 1 Zr at 2.07 Å", "Bader_charge_in_r²SCAN_e": -2.12, "against": "the line of N in the perfect crystal", "shift_eV": {"r²SCAN": 0.64, "HSE06": 0.68, "PBEsol": 0.67}, "agreement_between_methods": "The three methods agree on the sign. They span 0.04 eV, or 6% of their mean size.", "parts_in_r²SCAN_eV": {"initial_state": 0.97, "screening": -0.33}, "alignment_and_images_included_in_r²SCAN_eV": 0.44, "reference_sites_in_r²SCAN": [{"neighbours": "4 Al at 1.89 to 1.90 Å", "Bader_charge_e": -2.4}]}], "structure_in_r²SCAN": {"shape": "One B lies on a 4-fold site of Al, with 4 N at 1.63 to 1.70 Å. One Zr lies on a 4-fold site of Al, with 5 N at 2.03 to 2.86 Å. Those two atoms are 3.13 Å apart.", "largest_force_eV_per_Å": 0.02, "triplet_above_the_closed_shell_at_this_structure_and_k_point_eV": 4.58, "nearest_and_most_shifted_atoms": {"columns": "atom, x, y and z (Å from the defect's middle), Bader charge (e), and initial-state shift (eV; Al 2p, B 1s, N 1s and Zr 3d) from its own site in the perfect crystal, or for one of the defect's own atoms from its reference", "rows": ["B1 0.774 1.357 0.065 +2.14 +0.48", "Zr2 -0.774 -1.357 -0.065 +2.26 +0.02", "N3 0.781 2.897 -0.477 -2.33 +0.75", "N4 0.751 1.288 1.726 -2.32 +0.78", "N5 -0.628 0.653 -0.539 -2.12 +0.97", "N6 2.126 0.484 -0.486 -2.31 +0.91", "N7 0.885 -2.396 -0.599 -2.17 +0.76", "N8 -2.471 -2.381 -0.603 -2.19 +0.71", "N9 -0.798 -1.413 2.001 -2.20 +0.86", "N10 -0.799 -1.390 -2.929 -2.39 +0.98", "Al11 0.756 3.061 2.470 +2.40 +0.37", "Al12 2.313 3.925 0.051 +2.40 +0.30", "Al13 2.289 0.399 2.466 +2.40 +0.44", "Al14 0.766 3.039 -2.415 +2.39 +0.39", "Al15 -0.781 3.923 0.040 +2.40 +0.43", "Al16 -0.765 0.476 -2.475 +2.39 +0.59"]}, "references": {"B_Al(0)": "One B lies on a 4-fold site of Al, with 4 N at 1.66 to 1.68 Å.", "Zr_Al(+1)": "One Zr lies on a 4-fold site of Al, with 5 N at 2.04 to 2.91 Å."}, "primitive_cell_Å": ["3.1071 0.0000 0.0000", "-1.5536 2.6908 0.0000", "0.0000 0.0000 4.9789"], "supercell_matrix": [[-4, 0, 0], [1, -2, 2], [2, 5, 0]], "nearest_image_Å": 12.4}, "run_times": ["r²SCAN relaxation in VASP, with core levels and a triplet's single point, 3 runs (160 atoms): 414 to 662 s each on 16 vCPUs (AMD EPYC, Intel Xeon).", "r²SCAN relaxation of the perfect cell in VASP, with core levels (160 atoms): 205 s on 16 vCPUs (AMD EPYC).", "r²SCAN single point in VASP, and its Bader charges in critic2, 4 runs (160 atoms): 193 to 316 s each on 16 vCPUs (AMD EPYC, Intel Xeon).", "r²SCAN single points without a core hole and with each, in VASP, from a semilocal warm-up, 4 runs (160 atoms): 313 to 495 s each on 16 vCPUs (AMD EPYC, Intel Xeon).", "HSE06 single point without a core hole, in VASP, from a semilocal warm-up, 4 runs (160 atoms): 448 to 627 s each on 16 vCPUs (AMD EPYC, Intel Xeon).", "HSE06 single point with a core hole, in VASP, from a semilocal warm-up, 6 runs (160 atoms): 400 to 666 s each on 16 vCPUs (AMD EPYC, Intel Xeon).", "PBEsol single points without a core hole and with each, in VASP, from a semilocal warm-up, 4 runs (160 atoms): 100 to 582 s each on 16 vCPUs (AMD EPYC, Intel Xeon).", "PBEsol single point without a core hole, in VASP, from a semilocal warm-up (160 atoms): 59 s on 16 vCPUs (Intel Xeon)."]}